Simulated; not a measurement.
{"formula": "Sc4TeS2", "space_group": "Cmcm", "property": "surface energy and work function", "of": {"face": "(1 0 0)", "termination": "Sc4TeS2, with Sc4TeS2 at 1.87 Å beneath it as cut"}, "method": {"name": "r²SCAN on a slab", "program": "dft", "known_error": "In our r²SCAN tests, work functions were 0.2 eV too low on average and up to 0.7 (37 faces of 16 crystals), and five elements' mean surface energies within 21% of measurement; compounds' are untested."}, "notes": ["The surface stress is rough: in our test on one face of a metal, it went from 0.8 to 1.9 N/m with the mesh and the thickness.", "The slab is bare and stoichiometric. A learned potential (PET-OMat) chose its cut and starting positions, from which r²SCAN relaxed it. A reconstruction may have been missed, and no other thickness was tried.", "The values leave out spin–orbit coupling."], "values": {"surface_energy_J_per_m2": 1.19, "work_function_eV": 3.16, "tensile_surface_stress_averaged_over_directions_N_per_m": 0.7, "outer_atoms_move_out_from_slab_middle_A": {"Sc": {"least": -0.25, "greatest": -0.15}, "Te": 0.2, "S": 0.04}}, "structure": {"cell": {"a": 3.746, "b": 12.22, "c": 12.466}, "sites": [["Sc", "4a", 0, 0, 0], ["Sc", "4c", 0, 0.4223, 0.25], ["Sc", "8f", 0, 0.2658, 0.6158], ["Te", "4c", 0, 0.1035, 0.25], ["S", "8f", 0, 0.3656, 0.0588]], "relaxed_in": "r²SCAN", "starting_structure": "a calculated one from the Alexandria database", "slab": {"atoms": 84, "thickness_A": 11.2, "surface_cell": {"a": 12.22, "b": 12.47, "gamma": 90.0}}}, "ground_state": {"method": "r²SCAN", "program": "dft", "energy_above_hull_meV_per_atom": 26, "magnetic_order": "none"}, "notes_on_the_results": {"notes": ["The cut breaks 10.5 Sc–S (2.57 to 2.60 Å), 7.9 Sc–Sc (3.40 to 3.46 Å) and 7.9 Sc–Te (2.90 to 2.98 Å) bonds per nm², for the two new faces together."]}, "run_times": {"this_property": ["The learned potential PET-OMat, first guess at the structure, which DFT may not use (14 atoms): 10 s on 4 vCPUs (Intel Xeon).", "The learned potential PET-OMat, screening and relaxations of candidate slabs, 3 runs (at most 112 atoms): from 41 s (1 face) to 7.0 min (14 faces) on 16 vCPUs, summing to 8.6 min.", "r²SCAN relaxation in a fixed cell (56 atoms, 15 k-points, cell with vacuum, 5 steps): 5 s on one H100 GPU.", "r²SCAN single point, 2 runs: 19 s (14 atoms, 840 k-points) and 69 s (56 atoms, 35 k-points, cell with vacuum) on 16 vCPUs (AMD EPYC).", "r²SCAN single point (28 atoms, 450 k-points): 4.2 min on 4 vCPUs (AMD EPYC).", "r²SCAN relaxation in a fixed cell, 3 runs (cell with vacuum): from 30 s (14 atoms, 60 k-points, 4 steps) to 72 s (84 atoms, 9 k-points, 7 steps) on 16 vCPUs (AMD EPYC), summing to 2.4 min.", "r²SCAN single point, 5 runs: from 32 s (14 atoms, 810 k-points) to 85 s (84 atoms, 25 k-points, cell with vacuum) on 16 vCPUs (AMD EPYC), summing to 4.5 min.", "Together these used 4.8 vCPU-hours and 5 s of an H100.", "These runs were for 4 cuts of its faces together."]}}